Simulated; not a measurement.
{"formula": "K3NpPu2O9", "space_group": "Cm", "property": "altermagnetism and spin splitting", "method": {"name": "r²SCAN+U (U = 1 eV on Np and 1 eV on Pu)", "program": "dft", "known_error": "Its classing of a given order agreed with a second analysis for all 137 antiferromagnets in our tests, so it is as sure as the calculated order and structure."}, "notes": ["The values leave out spin–orbit coupling.", "The remaining notes are on the crystal's structure and ground state.", "The moments on neptunium and plutonium are the spins alone, without the orbital moment, which opposes the spin and is usually as large or larger. The real moments on neptunium and plutonium, and their order, may be quite different, or they may vanish.", "With spin–orbit coupling a gap in r²SCAN+U is usually too narrow, so it needn't be nearer the real one than the gap without.", "r²SCAN+U can choose the wrong magnetic order, or give one to a crystal that really has none.", "With a U, an order of the f orbitals can distort a crystal far more than it really does."], "values": {"is_altermagnet": false, "largest_spin_moment_within_a_sphere_μB": 3.44}, "structure": {"cell": {"a": 10.512, "b": 6.048, "c": 7.412, "beta": 90.15}, "sites": [["K", "2a", 0, 0, 0], ["K", "2a", 0.3321, 0, 0.3373], ["K", "2a", 0.6655, 0, 0.6703], ["Np", "2a", 0.6655, 0, 0.1709], ["Pu", "2a", 0.3327, 0, 0.8344], ["Pu", "2a", 0.9992, 0, 0.5022], ["O", "2a", 0.1626, 0, 0.6634], ["O", "2a", 0.506, 0, 0.0107], ["O", "2a", 0.8288, 0, 0.332], ["O", "4b", 0.0838, 0.256, 0.3321], ["O", "4b", 0.2444, 0.2592, 0.0122], ["O", "4b", 0.4171, 0.2556, 0.6655]], "relaxed_in": "r²SCAN+U (U = 1 eV on Np and 1 eV on Pu)", "starting_structure": "a calculated one from the Alexandria database"}, "ground_state": {"method": "r²SCAN+U", "program": "dft", "energy_above_hull_meV_per_atom": 51, "magnetic_order": "antiferromagnetic"}, "notes_on_the_results": {"notes": ["In the calculated order, spins are opposed in all of the Np–Pu2 pairs at 4.27 Å and in none of the Pu1–Pu2 pairs at 4.28 Å. An element's sites are numbered as they come in the structure. The real crystal's pattern can be another.", "It isn't an altermagnet, since a translation takes one spin's atoms to the other's, which makes the two spins' bands the same at every k-point. None of the orders that were searched is one.", "The remaining notes are on the crystal's structure and ground state.", "The crystal's structure is within 0.1 Å of space group P3m1.", "The crystal's relaxation began in space group P-3m1 with 15 atoms in the primitive cell, and didn't keep that symmetry."]}}